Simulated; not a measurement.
{"formula": "Ni4AuZn5", "space_group": "P4/mmm", "property": "optical response and colour of a metal", "method": {"name": "r²SCAN", "program": "dft", "known_error": "In our tests on 21 metals, its reflectance near 633 nm missed the measured one by 4 percentage points in the median, but by 19 to 28 in copper, TiN and AuAl₂, and in an earlier test by 38 in VN."}, "notes": ["The spectrum is that of independent particles, without local fields or spin–orbit coupling. The free electrons' damping isn't calculated, but taken as 0.1 eV. The transitions between bands are smeared by 0.1 eV, and their lifetimes, which would smooth peaks and dips, are left out.", "A reflectance is a flat surface's at normal incidence, and the colour is that of its mirror reflection in daylight. They and ε are means over polarisations. The film is free-standing and has that mean ε, and the sunlight is AM1.5G. The sphere is far smaller than the wavelength, and a value for a range is a mean over photon energy. The dip is the lowest clear local minimum from 390 to 750 nm, and its place is only rough.", "The lowest plasmon is taken as the first energy at which ε₁ rises through zero with an ε₂ under 2, or under 5 if that zero is sharp. The strongest peak of energy loss can lie far higher. Over 8 eV ε₁ often grazes zero, so the plasmon can be many eV wide, and another zero could have counted. Its energy hasn't been tested against measurement."], "values": {"unscreened_plasma_energy_of_free_electrons_eV": 6.34, "least_unscreened_plasma_energy_over_polarisations_eV": 5.88, "polarisation_of_plasmon_and_onset": "along c", "lowest_plasmon_eV": 13.32, "interband_onset_eV": null, "reflectance_percent": {"450 nm": 39, "550 nm": 55, "633 nm": 63, "650 nm": 65}, "permittivity_at_633_nm": {"ε1": -8.6, "ε2": 13}, "dip_in_reflectance": {"wavelength_nm": 420, "reflectance_percent": 37}, "interband_ε2": {"0.5 eV": 44, "0.75 eV": 26, "1 eV": 21, "1.25 eV": 20, "1.5 eV": 19, "2 eV": 12, "3 eV": 9.0, "5 eV": 7.7}, "plasmonic_quality_−ε1/ε2_at_633_nm": 0.68, "colour_CIELAB": {"L*": 79, "a*": 1, "b*": 16, "C*": 16}, "sunlight_absorbed_by_an_opaque_piece_percent": 35, "daylight_through_a_10_nm_film_percent": 37, "width_of_hyperbolic_range_eV": 0.0, "absorption_of_a_small_sphere_in_water_um2_per_um3": {"400 to 700 nm": 23, "700 to 1350 nm": 4.9}, "mean_interband_ε2_from_800_to_2500_nm": 24}, "structure": {"cell": {"a": 2.731, "c": 16.646}, "sites": [["Ni", "2g", 0, 0, 0.2188], ["Ni", "2g", 0, 0, 0.4064], ["Au", "1a", 0, 0, 0], ["Zn", "1d", 0.5, 0.5, 0.5], ["Zn", "2h", 0.5, 0.5, 0.1248], ["Zn", "2h", 0.5, 0.5, 0.3132]], "relaxed_in": "r²SCAN", "starting_structure": "a calculated one from the Alexandria database"}, "ground_state": {"method": "r²SCAN", "program": "dft", "energy_above_hull_meV_per_atom": 13, "magnetic_order": "none"}, "notes_on_the_results": {"notes": ["The free electrons' plasma energy is 6.34 eV (5.9 across c and 7.2 along c). The plasmon is given for light polarised along c, where the crystal conducts best. That polarisation's ε₁ first rises through zero at 2.88 eV, but with an ε₂ of 11 that is too damped to count as a plasmon. The lowest zero that is sharp, or has little loss, is the plasmon at 13.32 eV.", "Up to 8 eV, the mean ε₂ of the transitions between bands has a local peak of 14 at 3.9 eV. For light polarised along c, the ε₂ of the transitions between bands is already over 1 at 0.3 eV, the lowest energy that is looked at, so no onset is given. A clear window, in which it stays under 1 just above the plasmon, is looked for only where the plasmon lies under 5 eV.", "At 633 nm, depending on the polarisation, it reflects 62% across c and 66% along c, a contrast of 4 points.", "Between 0.5 and 5 eV, a small sphere of it in water absorbs with its most prominent peak at 2.64 eV, where its cross-section for each volume is 32 μm² per μm³ and ε is −0.81 + 7.7i for the polarisation that absorbs most. By 5 eV that cross-section has risen further, to 65. The sphere's plasmon needs ε₁ near −3.5 and a small ε₂.", "From 2.99 eV to 3.98 eV, ε₁ is negative for one polarisation and positive for another, and that is the widest of several such stretches. But to count as hyperbolic it has to be larger in size than ε₂ in both, and no such range is 0.05 eV wide. Within that stretch it comes nearest at 3.79 eV, where ε is 5.7 + 14i across c and −3.8 + 9.7i along c."]}, "run_times": {"this_property": ["r²SCAN single point with independent-particle optics (10 atoms, 484 k-points, 242-point k-mesh for the optics, 138 bands, k·p interpolation between the k-points): 2.6 min on 4 vCPUs (AMD EPYC)."]}}